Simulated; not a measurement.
{"formula": "PbHfGe2O7", "space_group": "C2", "property": "spin–orbit splittings at the band edges", "method": {"name": "r²SCAN with spin–orbit coupling", "program": "dft", "known_error": "In our tests on 11 semiconductors with no atom heavier than tellurium, r²SCAN's split-off energies were typically 5% under the measured ones (in Carrier and Wei, arXiv:cond-mat/0403409), while its gaps are usually too narrow, and its spin splittings have had only one test against measurement (Sakano et al., arXiv:1205.3005)."}, "notes": ["The bands, and so the gap, were made self-consistent with spin–orbit coupling, with no atom moved.", "Coordinates of k are in the reciprocal axes of the conventional cell.", "The remaining notes are on the crystal's structure and ground state.", "The gap in r²SCAN is typically 20 to 30% too narrow, by our tests.", "With spin–orbit coupling a gap in r²SCAN is usually too narrow, so it needn't be nearer the real one than the gap without."], "values": {"r²SCAN_gap_without_the_coupling_eV": 4.0, "r²SCAN_gap_with_the_coupling_eV": 3.71, "valence_top_at": "near k = (0.49, 0.01, 0.28)", "conduction_bottom_at": "near k = (0.1, 0, 0.48)", "valence_spin_splitting_meV": 6, "conduction_spin_splitting_meV": 57, "conduction_spin_splitting_coefficient_α_eV_Å": 0.35}, "structure": {"cell": {"a": 7.247, "b": 8.8, "c": 4.863, "beta": 100.04}, "sites": [["Pb", "2a", 0, 0, 0], ["Hf", "2a", 0, 0.5949, 0], ["Ge", "4c", 0.2163, 0.2736, 0.4296], ["O", "2b", 0, 0.1994, 0.5], ["O", "4c", 0.1267, 0.7809, 0.2568], ["O", "4c", 0.1758, 0.4403, 0.2326], ["O", "4c", 0.2069, 0.6292, 0.77]], "relaxed_in": "r²SCAN", "starting_structure": "a calculated one from the Open Quantum Materials Database"}, "ground_state": {"method": "r²SCAN", "program": "dft", "energy_above_hull_meV_per_atom": 32, "magnetic_order": "none"}, "notes_on_the_results": {"notes": ["Without the coupling, neither edge is a threefold level that lies clear of the other bands, so no split-off energy is given.", "Spins at the valence edge: the band's two branches lie 5.6 meV apart. The edge is a valley away from the k-points at which time reversal makes them meet, so it has no linear coefficient.", "Spins at the conduction edge: the band's two branches lie 57 meV apart. The edge lies 0.091 Å⁻¹ from the zone-boundary point k = (0, 0, 0.5), where time reversal makes them meet, and 13 meV lower than the band there. Near that point they part by 2αk, with a linear coefficient α of 0.35 eV Å roughly along [1 0 −1], 0.30 along [0 1 0], and next to nothing at right angles to both. The spins mix Rashba's pattern with a radial one. Their component along any one axis makes up at most 58% of their squared length, with each direction of k weighted by its splitting squared. Rashba's pattern makes up 19% of the spins' squared length, with the same weights."]}, "run_times": {"this_property": ["r²SCAN+SOC single point with band energies (11 atoms, 64 k-points, with a search for the band edges over many further k-points): 37 s on 16 vCPUs (AMD EPYC)."]}}